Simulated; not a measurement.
{"formula": "BaTiS3", "space_group": "Pnma", "property": "Bader charges", "method": {"name": "r²SCAN, with Bader's analysis of the density", "program": "our DFT code", "known_error": "In our tests on over 100 crystals, our DFT code's and VASP's mean charges of an element differed by 0.01 e in the median, and by about 0.3 e at most, in perchlorates, where our DFT code's match a calculation with all the electrons."}, "notes": ["A Bader charge is not an oxidation state: in a salt it's usually smaller, and in an alloy it also counts how the atoms share the space.", "Our own script averages the atoms' charges, and gives any maximum of the density on a bond between two like atoms of a non-metal or metalloid to those atoms."], "caution": "The crystal's structure or ground state is in some doubt; see the notes after the results.", "structure": {"cell": {"a": 6.794, "b": 9.611, "c": 6.859}, "sites": [["Ba", "4c", 0.0149, 0.25, 0.4982], ["Ti", "4a", 0, 0, 0], ["S", "4c", 0.001, 0.25, 0.9577], ["S", "8d", 0.2339, 0.522, 0.7349]], "relaxed_in": "r²SCAN", "starting_structure": "a calculated one from the Alexandria database"}, "values": {"mean_charges_e": {"Ba": 1.53, "Ti": 1.88, "S": -1.14}, "mean_basin_volumes_Å3": {"Ba": 25.2, "Ti": 8.9, "S": 25.9}}, "ground_state": {"method": "r²SCAN", "program": "our DFT code", "energy_above_hull_meV_per_atom": 54, "magnetic_order": "none"}, "notes_on_the_results": {"notes": ["The remaining notes are on the crystal's structure and ground state.", "The crystal lies 54 meV per atom above another structure of this formula, one from Alexandria in space group Cc.", "Another structure of this formula, one from the Materials Project in space group P6_3/mmc, lies 40 meV per atom below the crystal.", "In r²SCAN, a gap as narrow as this crystal's is often half the real one, or less."]}, "run_times": {"this_property": ["Our DFT code, r²SCAN single point with Bader charges (20 atoms, 96 k-points): 49 s on 4 vCPUs (Intel Xeon)."]}}